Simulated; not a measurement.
{"formula": "MgFe2O4", "space_group": "Imma", "property": "the optical frequencies, with the atoms that move in each", "method": {"name": "lattice dynamics at Γ, starting from the crystal as relaxed in HSEsol", "program": "our DFT code", "run_in": "HSEsol", "as_run": ["Our DFT code calculated the vibrations at Γ by perturbation theory in HSEsol, for the relaxed crystal, in its magnetic order. The force constants come from a coarser k-mesh than usual, on which soft polar vibrations come out too soft."], "in_general": "The harmonic frequencies at the zone centre of the primitive cell are calculated in the ground state's own method and magnetic order, for a metal or an insulator. They leave out the longitudinal shift, anharmonicity and the rest of the zone, so they can't show that a crystal is stable. Against 15 or more crystals' measurements, r²SCAN's and HSE06's highest frequency was typically 2 or 3% off, more if soft. Our DFT code gives the force constants, or VASP the forces on displaced atoms, from which our own scripts take them. The scripts impose the crystal's symmetry and the acoustic sum rule, and find the modes.", "caveats": ["The real crystal is a cubic spinel that is mostly inverse, with Mg and Fe mixed on the octahedral sites. This is an ordered model of the wholly inverse one, in Imma, whose a and b axes lie at 45° to the cube's."]}, "notes": ["Our DFT code calculated the vibrations at Γ by perturbation theory in HSEsol, for the relaxed crystal, in its magnetic order. The force constants come from a coarser k-mesh than usual, on which soft polar vibrations come out too soft."], "values": {"lowest_optical_vibration_at_Γ_in_cm⁻¹": 145, "highest_vibration_at_Γ_without_the_longitudinal_shift_in_cm⁻¹": 730}, "structure": {"cell": {"a": 5.865, "b": 5.871, "c": 8.283}, "sites": [["Mg", "4a", 0, 0, 0], ["Fe", "4c", 0.25, 0.25, 0.25], ["Fe", "4e", 0, 0.25, 0.6194], ["O", "8h", 0, 0.0132, 0.2491], ["O", "8i", 0.2418, 0.25, 0.0123]], "relaxed_in": "HSEsol", "starting_structure": "a guess, made by putting its elements into the structure of NiFe2O4 from the Materials Project"}, "notes_on_the_results": {"notes": ["Optical vibrations at Γ in cm⁻¹, each with the element that has the largest share of its kinetic energy: 145 (85% Fe), 155 (73% Fe), 189 (56% Mg), 196 (92% Fe), 215 (76% Fe), 222 (77% Fe), 224 (79% Fe), 227 (69% Fe), 239 (46% Fe), 285 (60% Fe), 286 (56% Mg), 325 (80% O), 328 (100% O), 329 (99% O), 337 (100% O), 343 (100% O), 355 (98% O), 390 (59% O), 395 (54% O), 404 (69% O), 413 (48% O), 415 (71% O), 418 (51% Mg), 439 (47% Fe), 441 (59% Mg), 484 (87% O), 496 (85% O), 499 (83% O), 500 (71% Mg), 503 (96% O), 514 (87% O), 535 (85% O), 547 (84% O), 563 (93% O), 570 (84% O), 587 (94% O), 627 (94% O), 707 (98% O), 730 (100% O). In a polar crystal these are the transverse frequencies.", "Each element's frequency in cm⁻¹, if one of its atoms moved in every primitive cell, all in step, with the other atoms held, as a root mean square over sites and directions: Mg 370, Fe 292 and O 467. The root mean square of all the frequencies at Γ, with the three acoustic ones as zero, is 411 cm⁻¹."]}, "run_times": {"this_calculation": ["Our DFT code, HSEsol DFPT Γ-point phonons with their ground state (14 atoms, 3×3×3 k-mesh, spin-polarised): 13 min on 16 vCPUs (Intel Xeon)."]}}